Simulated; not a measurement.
{"formula": "Ag7InF12", "space_group": "R-3", "property": "magnetic ground state among collinear orders", "method": {"name": "r²SCAN", "program": "dft", "known_error": "On oxides and halides that come out as metals without a U in our tests, it told rightly whether a magnet has a net moment or is an antiferromagnet in 25 of 44, and gave moments to 32 of 38 that have no magnetic order. Its competing phases and elements may have used any of our builds. Put on one zero, their energies agreed within 0.13 meV per atom in nine of ten, but about one magnetic run in fifty ended in another state."}, "notes": ["The moments are spins alone, and a site's is that within a sphere whose radius is about 0.4 of its atom's shortest bond.", "A label such as Ag2 counts that element's sites, in the structure's order.", "Without a U, r²SCAN can turn an insulating oxide or halide with moments into a metal.", "r²SCAN can give a metal moments that are too large, or that the real one lacks, and can choose the wrong order."], "caution": "Some of these results are doubtful; see the notes after them.", "values": {"magnetic_order": "ferromagnetic", "kind_of_order_is_decided_in_this_method": false, "net_moment_μB_per_formula_unit": 2.0, "magnetisation_T": 0.077, "site_moments_μB": {"Ag2": 0.21, "F2": 0.1}, "spin_polarisation_at_fermi_level_percent": -99, "whole_band_gap_of_the_insulating_spin_eV": 1.56, "list_of_orders": [{"order": "parallel spins", "energy_meV_per_magnetic_atom": 0}, {"order": "spins opposed in 1/3 of the Ag2–Ag2 pairs at 2.97 Å and 1/3 at 4.16 Å", "energy_meV_per_magnetic_atom": 2.8}, {"order": "spins opposed in 2/3 of the Ag2–Ag2 pairs at 2.97 Å and none at 4.16 Å (0.2 μB on only 1/3 of the Ag)", "energy_meV_per_magnetic_atom": 6.1}, {"order": "spins opposed in all of the Ag2–Ag2 pairs at 2.97 Å and all at 4.16 Å", "energy_meV_per_magnetic_atom": 11.1}]}, "structure": {"cell": {"a": 12.635, "c": 6.552}, "sites": [["Ag", "3a", 0, 0, 0], ["Ag", "18f", 0.0066, 0.4355, 0.8151], ["In", "3b", 0, 0, 0.5], ["F", "18f", 0.0151, 0.8779, 0.6956], ["F", "18f", 0.0444, 0.6203, 0.791]], "relaxed_in": "r²SCAN", "starting_structure": "a calculated one from the Alexandria database"}, "ground_state": {"method": "r²SCAN", "program": "dft", "energy_above_hull_meV_per_atom": 79}, "notes_on_the_results": {"notes": ["By their coarse meshes of k-points, the list's energies can be several meV off.", "The polarisation is averaged over about 0.1 eV, and is negative since it favours the minority spin.", "The magnetic order is undecided, since the lowest states are too close to rank with confidence. One of them has opposed spins and no net moment, and the values are for another.", "This is the lowest state found from 11 collinear starts. The list's distances and energies, per magnetic atom, are from rougher runs with fewer k-points, on the structure relaxed from parallel spins. With the full k-points, and relaxed only where that promised a gain, the best other state lies 3.0 meV per magnetic atom higher. The list leaves out the state without moments, which lies at +14.5. The atoms that count as magnetic here are 6/7 of the Ag.", "The ground state's Fermi level lies about 0.4 eV below a gap of about 1.0 eV, with 2 holes between them for every 20 atoms. It is a half-metal, with its gap in the majority spin."]}}